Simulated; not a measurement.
{"formula": "TiVF6", "space_group": "Fm-3m", "property": "Bader charges", "method": {"name": "r²SCAN+U (U = 1.4 eV on Ti and 1 eV on V), with Bader's analysis of the density", "program": "our DFT code", "known_error": "In our tests on over 100 crystals, our DFT code's and VASP's mean charges of an element differed by 0.01 e in the median, and by about 0.3 e at most, in perchlorates, where our DFT code's match a calculation with all the electrons."}, "notes": ["A Bader charge is not an oxidation state: in a salt it's usually smaller, and in an alloy it also counts how the atoms share the space.", "Our own script averages the atoms' charges, and gives any maximum of the density on a bond between two like atoms of a non-metal or metalloid to those atoms.", "The remaining notes are on the crystal's structure and ground state.", "In our tests on five chlorides and bromides, the gap in r²SCAN with a U was up to 1.5 eV too narrow. We have tested no fluoride, whose gap may be several eV too narrow.", "r²SCAN+U can choose the wrong magnetic order, or give one to a crystal that really has none."], "caution": "The crystal's structure or ground state is in some doubt; see the notes after the results.", "values": {"mean_charges_e": {"Ti": 2.53, "V": 1.82, "F": -0.73}, "mean_basin_volumes_Å3": {"Ti": 6.7, "V": 9.6, "F": 15.4}}, "structure": {"cell": {"a": 7.827}, "sites": [["Ti", "4a", 0, 0, 0], ["V", "4b", 0.5, 0.5, 0.5], ["F", "24e", 0.2411, 0, 0]], "relaxed_in": "r²SCAN+U (U = 1.4 eV on Ti and 1 eV on V)", "starting_structure": "a guess, made by putting other elements into another crystal's structure, and relaxing or resizing it with learned potentials"}, "ground_state": {"method": "r²SCAN+U", "program": "our DFT code", "energy_above_hull_meV_per_atom": 0, "magnetic_order": "ferromagnetic", "kind_of_order_is_decided_in_this_method": false}, "notes_on_the_results": {"notes": ["The basins leave out 9% of the cell, where the density is under 0.001 electrons per bohr³.", "The remaining notes are on the crystal's structure and ground state.", "The magnetic order is undecided, since the lowest states are too close to rank with confidence."]}, "run_times": {"this_property": ["Our DFT code, r²SCAN+U single point with Bader charges (8 atoms, 432 k-points, spin-polarised): 13 s on 4 vCPUs (AMD EPYC)."]}}